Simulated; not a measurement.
{"formula": "Ba2Zn2O2TeSe", "space_group": "P3m1", "property": "second-order optical susceptibility", "method": {"name": "r²SCAN perturbation theory to third order, for the electrons at low frequency with the ions held", "program": "The DFT code, with our own scripts for the figures over directions", "known_error": "In our tests on CdTe, ZnGeP₂, GaAs and ZnO, whose gaps in r²SCAN are under 1.5 eV, the largest entries were 1.2, 1.2, 1.35 and 3.2 times those measured with infrared light (ZnO's by Zu et al., arXiv:2304.14532), and a smaller entry was far rougher."}, "notes": ["The response has local fields but no excitons, and keeps r²SCAN's own gap, which is about 1.5 eV on its k-mesh, though a mesh can miss the band edges.", "d is half of χ⁽²⁾, in Voigt's notation with x along a and z along c. Symmetry, and Kleinman's at low frequency, gives the entries that aren't listed, and all change sign in the inverted crystal.", "A powder's d is Kurtz and Perry's root mean square over orientations, which ignores phase matching. The largest d is a size, without its sign.", "Miller's ratio is the powder's d over the cube of the mean linear susceptibility.", "r²SCAN can make the gap of an oxide of Zn far too narrow and the electrons' response too large, as in our tests it made ZnO's d₃₃ three times what Zu et al. (arXiv:2304.14532) measured.", "The values leave out spin–orbit coupling.", "The remaining notes are on the crystal's structure and ground state.", "The gap of an oxide of Zn, Cd, In or tetravalent Sn in r²SCAN is often half the real one.", "With spin–orbit coupling a gap in r²SCAN is usually too narrow, so it needn't be nearer the real one than the gap without."], "structure": {"cell": {"a": 4.248, "c": 12.517}, "sites": [["Ba", "1a", 0, 0, 0], ["Ba", "1b", "1/3", "2/3", 0.4819], ["Zn", "1c", "2/3", "1/3", 0.2711], ["Zn", "1c", "2/3", "1/3", 0.7892], ["O", "1c", "2/3", "1/3", 0.4217], ["O", "1c", "2/3", "1/3", 0.9403], ["Te", "1a", 0, 0, 0.7044], ["Se", "1b", "1/3", "2/3", 0.2038]], "relaxed_in": "r²SCAN", "starting_structure": "a calculated one from the Open Quantum Materials Database"}, "values": {"powder_d_pm_per_V": 2.49, "largest_d_with_pump_and_harmonic_polarised_alike_pm_per_V": 5.59, "light_polarised_for_that_d": "along c", "d_pm_per_V": {"d33": 5.59, "d22": 1.41, "d31": -0.41}, "refractive_indices_for_light_polarised": {"across c": 2.384, "along c": 2.095}, "miller_ratio_pm_per_V": 0.032}, "ground_state": {"method": "r²SCAN", "program": "dft", "energy_above_hull_meV_per_atom": 43, "magnetic_order": "none"}, "run_times": {"this_property": ["r²SCAN DFPT Raman tensors and χ⁽²⁾ with their ground state (8 atoms, 72 k-points, 400-point k-mesh for the density and further k-points of its own for the field's response): 2.8 min on 16 vCPUs (AMD EPYC)."]}}